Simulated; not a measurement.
{"formula": "Ca2InAl", "space_group": "P4/mmm", "property": "electric field gradients and quadrupole couplings", "method": {"name": "r²SCAN", "program": "dft", "known_error": "In our tests on 74 crystals, 83 quadrupole couplings of various elements lay typically 10% from the measured ones, and within 25% four times in five, though small ones can be far off."}, "notes": ["The gradients are for atoms at rest. Vzz is the tensor's principal value of largest size. A coupling is the size of eQVzz/h, for the isotope's tabulated quadrupole moment Q (Stone, IAEA, INDC(NDS)-0833, 2021).", "Spin–orbit coupling is left out, which can move the gradients at and beside In. In our tests it moved some heavy elements' by next to nothing, and Bi's in Bi₂Se₃ by over half."], "caution": "Some of these results are doubtful; see the notes after them.", "structure": {"cell": {"a": 5.342, "c": 3.782}, "sites": [["Ca", "2e", 0, 0.5, 0.5], ["In", "1a", 0, 0, 0], ["Al", "1c", 0.5, 0.5, 0]], "relaxed_in": "r²SCAN", "starting_structure": "a calculated one from the Alexandria database"}, "values": {"sites": {"Ca": {"Vzz_1e21_V_per_m2": 0.01}, "In": {"Vzz_1e21_V_per_m2": 0.29, "asymmetry": 0.0, "isotope": "115In", "quadrupole_coupling_size_MHz": 5.37, "highest_NQR_line_MHz": 0.895}, "Al": {"Vzz_1e21_V_per_m2": -0.05, "asymmetry": 0.0, "Vzz_axis": "along c", "isotope": "27Al", "quadrupole_coupling_size_MHz": 0.172, "highest_NQR_line_MHz": 0.052}}}, "ground_state": {"method": "r²SCAN", "program": "dft", "energy_above_hull_meV_per_atom": 72, "magnetic_order": "none"}, "notes_on_the_results": {"notes": ["By Löwdin's projections, Al's p orbital along the axis of Vzz holds 0.78 electrons, and the two across it 0.77 each on average. These counts move charge from anions to cations, so they compare only between sites with like neighbours, and to about 0.03 electron. In our tests an imbalance of under 0.2 electron followed the gradient poorly.", "At Ca and In, a coarser mesh of k-points may change the gradient by up to a quarter, or by 0.04 × 10²¹ V/m² where it is small.", "At Ca the asymmetry comes out as 0.28, and 43Ca's coupling and highest NQR line as 0.011 and 0.002 MHz. Only Vzz is given as a value, and it shows only that the gradient is near zero, since in a metal so small a one may be mostly the k-mesh's noise."]}, "run_times": {"this_property": ["r²SCAN single point with electric field gradients (4 atoms, 9,000 k-points): 7 s on 16 vCPUs (AMD EPYC).", "r²SCAN single point with electric field gradients (4 atoms, 3,630 k-points): 20 s on 4 vCPUs (Intel Xeon).", "r²SCAN single point (4 atoms, 1,944 k-points): 13 s on 4 vCPUs (Intel Xeon).", "Together these used 4.1 vCPU-minutes."]}}